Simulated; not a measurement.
{"formula": "Cu2MgSnSe4", "space_group": "I-4", "property": "surface energy and band edges", "of": {"face": "(1 1 0)", "terminations": ["Se, with CuMg at 0.09 Å beneath it as cut", "Se, with CuSn at 0.09 Å beneath it as cut"]}, "method": {"name": "r²SCAN on a slab, with HSE06 for the band edges that are marked so", "program": "dft", "known_error": "In our tests on ten faces, ionisation energies were on average 0.4 eV off in HSE06 and 0.8 in r²SCAN, and up to 1.1 and 1.7 too low (MgO), and seven faces' affinities 0.3 and 0.4 eV off on average, and up to 0.9 and 1.2; the surface energy is untested."}, "notes": ["The band edges given are the crystal's own.", "The surface stress is rough: in our test on one face of a metal, it went from 0.8 to 1.9 N/m with the mesh and the thickness.", "The cut breaks 4.2 Cu–Se (2.42 to 2.43 Å), 2.1 Mg–Se (2.57 Å) and 2.1 Sn–Se (2.58 Å) bonds per nm², for the two new faces together.", "The slab's two sides differ, so its energy and stress are their means, and any pair of numbers is in the order of the terminations.", "The slab is bare and stoichiometric. A learned potential (PET-OMat) chose its cut and starting positions, from which r²SCAN relaxed it, with its middle held. A reconstruction may have been missed.", "The values leave out spin–orbit coupling.", "The remaining notes are on the crystal's structure and ground state.", "r²SCAN puts Cu's and Ag's filled d levels too high, so such a compound's gap is typically 0.6 to 1.1 eV too narrow, and can close."], "caution": "Some of these results are doubtful; see the notes after them.", "values": {"mean_surface_energy_J_per_m2": 0.5, "ionisation_energy_eV": [5.47, 5.24], "electron_affinity_eV": [5.2, 4.98], "ionisation_energy_hse06_eV": [6.19, 5.44], "electron_affinity_hse06_eV": [5.22, 4.47], "work_function_eV": [5.41, 5.18], "mean_tensile_surface_stress_averaged_over_directions_N_per_m": 0.4, "outer_atoms_move_out_from_slab_middle_A": [{"Se": -0.08}, {"Se": 0.12}]}, "structure": {"cell": {"a": 5.754, "c": 11.597}, "sites": [["Cu", "2a", 0, 0, 0], ["Cu", "2c", 0, 0.5, 0.25], ["Mg", "2b", 0, 0, 0.5], ["Sn", "2d", 0, 0.5, 0.75], ["Se", "8g", 0.2267, 0.25, 0.1239]], "relaxed_in": "r²SCAN", "starting_structure": "a calculated one from the Open Quantum Materials Database", "slab": {"atoms": 40, "thickness_A": 20.3, "surface_cell": {"a": 7.08, "b": 7.08, "gamma": 109.9}}}, "ground_state": {"method": "r²SCAN", "program": "dft", "energy_above_hull_meV_per_atom": 21, "magnetic_order": "none"}, "notes_on_the_results": {"notes": ["The slab has no gap, because its faces have states of their own or charge passes between them. Moments or a larger reconstruction could open a gap and lower the energy.", "HSE06 was run on a mesh that is coarse for a slab with no gap, so its band edges are less sure."]}, "run_times": {"this_property": ["The learned potential PET-OMat, first guess at the structure, which DFT may not use (8 atoms): 13 s on 4 vCPUs (AMD EPYC).", "The learned potential PET-OMat, screening and relaxations of candidate slabs, 5 runs (at most 128 atoms): from 62 s (1 face) to 6.1 min (14 faces) on 16 vCPUs, summing to 13 min.", "r²SCAN single point, 30 runs: from 27 s (16 atoms, 84 k-points) to 6.2 min (64 atoms, 40 k-points, cell with vacuum) on 16 vCPUs (AMD EPYC), summing to 63 min.", "r²SCAN single point, 6 runs: from 25 s (8 atoms, 144 k-points) to 68 s (24 atoms, 9 k-points, cell with vacuum) on 4 vCPUs (AMD EPYC), summing to 4.5 min.", "r²SCAN relaxation in a fixed cell, 6 runs (cell with vacuum): from 57 s (24 atoms, 16 k-points, 8 steps) to 3.7 min (40 atoms, 36 k-points, 5 steps) on 16 vCPUs (AMD EPYC), summing to 14 min.", "HSE06 single point with band energies, 2 runs (8 atoms, 75 k-points): 30 s (bands at 1 k-point) and 1.9 min (bands at 3 k-points) on 16 vCPUs.", "HSE06 single point, 3 runs: from 23 s (8 atoms, 75 k-points) to 37 min (24 atoms, 16 k-points, cell with vacuum) on 16 vCPUs (AMD EPYC), summing to 49 min.", "r²SCAN single point with band energies, 2 runs (8 atoms, bands at 1 k-point): 11 s (75 k-points) and 15 s (5×5×5 k-mesh) on 4 vCPUs (AMD EPYC).", "Together these used 38 vCPU-hours.", "These runs were for 9 cuts of its faces together."]}}